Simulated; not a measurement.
{"formula": "SnTa3S6", "space_group": "P6_3/mcm", "property": "phonon-limited electrical resistivity", "method": {"name": "Harmonic phonons and their coupling to the electrons by linear response in r²SCAN, without spin–orbit coupling, and then the Boltzmann equation, whose result our own script scales to the converged plasma energy", "program": "dft", "known_error": "In our tests it gave 0.35 to 1.6 times the measured resistivities of 37 compounds, and typically 0.85 times."}, "notes": ["The mesh of phonons stands for a supercell 12 Å wide. The electrons' smearing of 0.4 eV, with which the phonons were calculated, can hide a weak charge-density wave. For the sums over the Fermi surface, the phonons and their coupling were interpolated onto a much denser mesh.", "The resistivity that is given without an axis is the inverse of the conductivity's mean over directions, the mean free path is a mean too, and the plasma energy a root mean square.", "Spin–orbit coupling is left out, which may matter with Ta.", "In our tests on 20 superconductors, λ in r²SCAN was typically 1.5 times the value inferred from experiment."], "caution": "Some of these results are doubtful; see the notes after them.", "values": {"resistivity_300K_microohm_cm": 71, "resistivity_by_axis_300K_microohm_cm": {"a": 49, "c": 1000}, "resistivity_rise_300K_percent_per_K": 0.37, "resistivity_77K_microohm_cm": 12, "resistivity_of_8nm_wire_along_best_of_three_axes_300K_microohm_cm": 70, "current_weighted_mean_free_path_300K_nm": 5.4, "drude_lifetime_300K_fs": 12, "electronic_thermal_conductivity_by_wiedemann_franz_300K_W_per_m_K": 10, "plasma_energy_eV": 2.4, "plasma_energy_by_axis_eV": {"a": 2.9, "c": 0.67}, "root_mean_square_fermi_speed_1e6_m_per_s": 0.43, "states_of_both_spins_at_fermi_level_per_eV_per_atom": 0.25, "electron_phonon_coupling_lambda": 0.38, "transport_electron_phonon_coupling": 0.36, "phonon_energy_below_which_half_of_the_transport_coupling_lies_meV": 14, "phonon_energy_below_which_half_of_the_resistivity_at_77K_lies_meV": 14}, "structure": {"cell": {"a": 5.791, "c": 14.584}, "sites": [["Sn", "2b", 0, 0, 0], ["Ta", "2a", 0, 0, 0.25], ["Ta", "4c", "1/3", "2/3", 0.25], ["S", "12k", 0.3351, 0, 0.1436]], "relaxed_in": "r²SCAN", "starting_structure": "a calculated one from the Materials Project"}, "ground_state": {"method": "r²SCAN", "program": "dft", "energy_above_hull_meV_per_atom": 0, "magnetic_order": "none"}, "notes_on_the_results": {"notes": ["In μΩ cm, the resistivity is 1207 times the transport coupling, λ_tr, over the square of the plasma energy in eV, times 0.95 for how fully 300 K excites the phonons, and times 0.98 for the rest: the current favours the states that scatter least, and the bands change within kT of the Fermi level. The rise with temperature and the value at 77 K are by Ziman's formula, which at 77 K lay 10 to 80% above the full Boltzmann equation in our tests.", "The wire is a square one along a, the best of three directions at right angles, whose walls scatter every electron diffusely. Wires in other directions may differ: in our two tests on cubic metals, they gave up to 7% more in NiAl, and about twice as much in ReO₃.", "The mean free path isn't scaled to the converged plasma energy, and its convergence with the mesh for the Fermi surface wasn't checked. With an eighth of the points on the mesh for the Fermi surface, the resistivity comes out within 1%, and the wire's differs by 1%. The full mesh's density of states is within 3% of the converged one. The phonons' own mesh wasn't refined. At q = (0, 0, 0.5) and q = (0.5, 0, 0.5) in the reciprocal axes of the cell that is given, where a distortion would double the primitive cell, the phonons are merely interpolated, so an instability there could be missed."]}, "run_times": {"this_property": ["r²SCAN single point (20 atoms, 32 k-points): 12 s on 4 vCPUs (AMD EPYC).", "r²SCAN single point (20 atoms, 324 k-points): 13 s on 16 vCPUs (AMD EPYC).", "r²SCAN relaxation (20 atoms, 147 k-points, 2 steps): 8 s on 16 vCPUs (AMD EPYC).", "r²SCAN DFPT electron–phonon coupling with its ground state, Boltzmann resistivity and Eliashberg equations (20 atoms, 108 k-points, 4-point q-mesh, 2,048-point fine k- and q-mesh): 36 min on 60 vCPUs (Intel Xeon).", "Together these used 36 vCPU-hours."]}}